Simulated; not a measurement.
{"material": "amorphous Dy₀.₆Hf₀.₄O₁.₇ on SiGe₃", "family": "amorphous insulators on silicon, germanium and other cubic channels", "design": {"channel": "SiGe3", "host": "Dy", "guest": "Hf", "share": 0.4, "nitrogen": 0}, "what": "one periodic stack of amorphous Dy₀.₆Hf₀.₄O₁.₇ and SiGe₃(001), with two interfaces", "formula": "Dy26Hf17Ge64O89Si24", "method": "A stack is periodic, with two abrupt interfaces on SiGe₃(001), and has no native oxide, interlayer, hydrogen or fixed charge. The insulator has just enough extra anions to take the electrons of the faces' cut bonds. The channel is an unstrained, ordered cell of eight atoms, and not a random alloy. The insulator was melted and quenched between the faces by the learned potential PET-MAD, with every mass set to 25 u, under restraints that keep the channel whole, its back bonds free of anions, the anions apart and the film unpolarised. Then r²SCAN relaxed it for up to about eight steps at one k-point, with the channel's inner planes held, and lined up the two sides by the potentials at their atoms. The insulator's edges are medians over 6 cells of the glass alone, which PET-MAD quenched and r²SCAN relaxed. They are from PBE0 with 1/ε∞ of exact exchange, in one snapshot of PET-MAD's zero-point and 300 K vibrations. The channel's edges are HSE06's at r²SCAN's lattice, with the valence edge raised as spin–orbit coupling raises r²SCAN's. The code is our DFT code, but for the channel's lattice and spin–orbit shift and the glass's ε∞, which are VASP's.", "check_against_measurements": {"summary": "This method failed its check, against internal photoemission from one group on 12 channels and photoemission from seven groups on silicon. Between channels, a change in the insulator's conduction edge over the channel's valence edge was 0.68 eV off (root mean square), where 0.5 was allowed and predicting no change gives 0.70. A change of insulator was 0.69 eV off for electrons, against 0.64, and 0.87 for holes, against 0.92. Without silica, both were about twice as far off as predicting no change. Against internal photoemission, the conduction edges of insulators other than silica lay 0.5 eV too low on silicon, on average, and 0.5 eV too high on germanium. Barriers for holes were 0.7 eV too high on average, and Al₂O₃'s and HfO₂'s on silicon 0.9 to 2.3 eV too high. Nine of the alloy channels weren't compared, SiGe among them. The channel's gap, which the barrier for electrons subtracts, is unchecked, as are the density, the permittivity and the bonds.", "properties": {}}, "known_limit": "Where our DFT code holds a lanthanide's 4f shell in the core, it uses pslibrary's PAW files with an added f projector. That projector was set by agreement with VASP, so a repeat in VASP isn't wholly independent.", "caveats": ["The potential feels no long-range field, and it sets where the ions near the interface end up, and so the interface's dipole. Melting eight pairs again in r²SCAN moved their mean barriers by up to 0.7 eV, and the standard errors leave that out.", "A stack has a gap if r²SCAN gives it over 0.3 eV at its one k-point. The others are averaged in, and the mean is unsound if they are the majority.", "The learned potential treated Dy as Y. DFT has Dy with its 4f shell in the core, so the edges leave out any 4f levels.", "By our own rule, a cell is partly crystallised if its cations' strongest Bragg peak is over half a perfect crystal's. Glassy ones have 0.15 to 0.4 of it, and some lie between.", "The hybrid's gaps of these glasses can miss those of real films by about 2 eV either way. Silica's is 9.9 eV against a measured 8.9 (Afanas'ev and Stesmans, 2000)."], "this_stack": {"electron_barrier_ev": 2.284, "hole_barrier_ev": 2.961, "r2scan_gap_at_one_k_point_ev": 1.152}, "mean_of_all_stacks": {"electron_barrier_ev": 2.362, "hole_barrier_ev": 2.882, "percent_with_a_gap": 70.0}, "partly_crystallised": false, "strongest_bragg_peak_of_the_cations": 0.405, "mean_atom_of_the_channel_faces": {"bonds_to_insulator_anions": 2.062, "bonds_to_insulator_cations": 0.0, "bonds_along_the_face": 0.0, "share_with_under_four_bonds": 0.0}, "largest_force_left_ev_angstrom": 0.123, "quench_ps": 14.1, "structure_from_learned_potential": {"lattice_angstrom": [[11.229, 0.0, 0.0], [0.0, 11.229, 0.0], [0.0, 0.0, 30.259]], "sites_fractional": [["Ge", 0.9858, 0.9645, 0.4664], ["Ge", 0.2554, 0.2616, 0.4662], ["Ge", 0.9858, 0.4716, 0.4588], ["Ge", 0.2892, 0.7737, 0.4655], ["Ge", 0.4999, 0.9817, 0.465], ["Ge", 0.7692, 0.2619, 0.4564], ["Ge", 0.48, 0.4697, 0.4651], ["Ge", 0.7646, 0.7592, 0.4581], ["Ge", 0.3712, 0.1187, 0.4216], ["Ge", 0.376, 0.6191, 0.4188], ["Ge", 0.8829, 0.1131, 0.4171], ["Ge", 0.8776, 0.6192, 0.4147], ["Si", 0.1342, 0.3738, 0.4148], ["Si", 0.1386, 0.8742, 0.4198], ["Si", 0.6253, 0.3761, 0.4158], ["Si", 0.6353, 0.8825, 0.4147], ["Si", 0.2491, 0.0008, 0.3726], ["Si", 0.2507, 0.502, 0.3711], ["Si", 0.7528, 0.0022, 0.3699], ["Si", 0.7469, 0.4993, 0.3708], ["Ge", 0.0051, 0.2484, 0.3717], ["Ge", 0.0081, 0.7516, 0.3727], ["Ge", 0.4981, 0.246, 0.3732], ["Ge", 0.5043, 0.7501, 0.373], ["Ge", 0.1264, 0.1236, 0.3247], ["Ge", 0.3736, 0.3764, 0.3247], ["Ge", 0.1264, 0.6236, 0.3247], ["Ge", 0.3736, 0.8764, 0.3247], ["Ge", 0.6264, 0.1236, 0.3247], ["Ge", 0.8736, 0.3764, 0.3247], ["Ge", 0.6264, 0.6236, 0.3247], ["Ge", 0.8736, 0.8764, 0.3247], ["Ge", 0.0014, 0.9986, 0.2773], ["Ge", 0.2486, 0.2514, 0.2773], ["Ge", 0.0014, 0.4986, 0.2773], ["Ge", 0.2486, 0.7514, 0.2773], ["Ge", 0.5014, 0.9986, 0.2773], ["Ge", 0.7486, 0.2514, 0.2773], ["Ge", 0.5014, 0.4986, 0.2773], ["Ge", 0.7486, 0.7514, 0.2773], ["Ge", 0.3736, 0.1236, 0.2309], ["Ge", 0.3736, 0.6236, 0.2309], ["Ge", 0.8736, 0.1236, 0.2309], ["Ge", 0.8736, 0.6236, 0.2309], ["Si", 0.1264, 0.3764, 0.2309], ["Si", 0.1264, 0.8764, 0.2309], ["Si", 0.6264, 0.3764, 0.2309], ["Si", 0.6264, 0.8764, 0.2309], ["Si", 0.2486, 0.9986, 0.1856], ["Si", 0.2486, 0.4986, 0.1856], ["Si", 0.7486, 0.9986, 0.1856], ["Si", 0.7486, 0.4986, 0.1856], ["Ge", 0.0014, 0.2514, 0.1855], ["Ge", 0.0014, 0.7514, 0.1855], ["Ge", 0.5014, 0.2514, 0.1855], ["Ge", 0.5014, 0.7514, 0.1855], ["Ge", 0.1264, 0.1236, 0.1392], ["Ge", 0.3736, 0.3764, 0.1392], ["Ge", 0.1264, 0.6236, 0.1392], ["Ge", 0.3736, 0.8764, 0.1392], ["Ge", 0.6264, 0.1236, 0.1392], ["Ge", 0.8736, 0.3764, 0.1392], ["Ge", 0.6264, 0.6236, 0.1392], ["Ge", 0.8736, 0.8764, 0.1392], ["Ge", 0.9937, 0.0112, 0.0893], ["Ge", 0.2482, 0.2513, 0.0895], ["Ge", 0.0026, 0.5027, 0.0913], ["Ge", 0.2383, 0.7611, 0.0895], ["Ge", 0.5077, 0.9988, 0.0887], ["Ge", 0.7483, 0.2499, 0.0903], ["Ge", 0.4963, 0.5059, 0.0919], ["Ge", 0.7444, 0.7555, 0.088], ["Ge", 0.3819, 0.1268, 0.0432], ["Ge", 0.3688, 0.6331, 0.0458], ["Ge", 0.8565, 0.1184, 0.0379], ["Ge", 0.8757, 0.6259, 0.0439], ["Si", 0.1307, 0.3876, 0.044], ["Si", 0.1262, 0.9034, 0.0406], ["Si", 0.6228, 0.3829, 0.0475], ["Si", 0.6326, 0.8873, 0.0356], ["Si", 0.2762, 0.0079, 0.9916], ["Si", 0.2756, 0.4899, 0.9985], ["Si", 0.7499, 0.9566, 0.9688], ["Si", 0.7559, 0.486, 0.0019], ["Ge", 0.9781, 0.2829, 0.0008], ["Ge", 0.9888, 0.7751, 0.9988], ["Ge", 0.4923, 0.2735, 0.9967], ["Ge", 0.4683, 0.7754, 0.9959], ["O", 0.0146, 0.9921, 0.5231], ["O", 0.7645, 0.9983, 0.7596], ["Hf", 0.6711, 0.1309, 0.5621], ["Dy", 0.1412, 0.6054, 0.5567], ["O", 0.0556, 0.5373, 0.717], ["O", 0.7437, 0.6586, 0.7845], ["O", 0.5714, 0.2646, 0.587], ["O", 0.1688, 0.2229, 0.5112], ["Hf", 0.5799, 0.3705, 0.7549], ["O", 0.861, 0.719, 0.6713], ["O", 0.2155, 0.0393, 0.8127], ["O", 0.9936, 0.4368, 0.7976], ["Dy", 0.5518, 0.9562, 0.8763], ["O", 0.8573, 0.8505, 0.9681], ["Hf", 0.253, 0.04, 0.8804], ["O", 0.8791, 0.8492, 0.4874], ["O", 0.8953, 0.2727, 0.8544], ["O", 0.4682, 0.2806, 0.807], ["O", 0.9546, 0.8485, 0.741], ["O", 0.2162, 0.3067, 0.7783], ["O", 0.5782, 0.4854, 0.8049], ["O", 0.82, 0.23, 0.688], ["O", 0.2327, 0.7233, 0.5148], ["O", 0.2962, 0.9975, 0.5272], ["O", 0.1039, 0.7768, 0.6757], ["Hf", 0.5862, 0.6709, 0.8195], ["O", 0.172, 0.4293, 0.8569], ["Dy", 0.1622, 0.0814, 0.5618], ["O", 0.4084, 0.3866, 0.8876], ["O", 0.0596, 0.0237, 0.6929], ["O", 0.5692, 0.2258, 0.6796], ["Dy", 0.9318, 0.3698, 0.7257], ["O", 0.9286, 0.5467, 0.8763], ["O", 0.3985, 0.442, 0.7415], ["O", 0.5215, 0.5079, 0.5189], ["O", 0.1871, 0.6976, 0.858], ["O", 0.9884, 0.6888, 0.7961], ["O", 0.8216, 0.0626, 0.9407], ["Dy", 0.7451, 0.6049, 0.7156], ["Dy", 0.8054, 0.2543, 0.9178], ["O", 0.7642, 0.4198, 0.7593], ["Dy", 0.9281, 0.3607, 0.5586], ["O", 0.5592, 0.2438, 0.9447], ["O", 0.9978, 0.7205, 0.5804], ["Dy", 0.2393, 0.9223, 0.6808], ["O", 0.3451, 0.882, 0.9772], ["O", 0.8817, 0.3587, 0.4806], ["O", 0.9355, 0.9973, 0.8283], ["Hf", 0.4269, 0.9379, 0.5642], ["O", 0.2144, 0.5865, 0.7769], ["Dy", 0.7892, 0.4699, 0.8306], ["O", 0.1404, 0.9211, 0.9061], ["O", 0.0647, 0.2409, 0.5977], ["Dy", 0.7989, 0.1396, 0.8097], ["O", 0.8069, 0.9913, 0.6656], ["Dy", 0.0578, 0.008, 0.7692], ["O", 0.545, 0.0248, 0.5194], ["O", 0.5287, 0.5095, 0.6142], ["Hf", 0.2109, 0.4395, 0.7295], ["Dy", 0.627, 0.631, 0.5616], ["O", 0.7869, 0.4946, 0.5812], ["O", 0.3392, 0.0949, 0.7031], ["Hf", 0.0859, 0.7032, 0.7408], ["O", 0.6744, 0.3698, 0.8811], ["Dy", 0.3606, 0.4598, 0.8191], ["Hf", 0.0703, 0.2866, 0.8226], ["Dy", 0.9541, 0.9476, 0.8994], ["O", 0.4256, 0.8463, 0.4824], ["Dy", 0.8302, 0.8314, 0.8027], ["O", 0.6118, 0.7312, 0.6883], ["O", 0.8613, 0.8047, 0.8734], ["Hf", 0.0695, 0.576, 0.8377], ["Dy", 0.4302, 0.388, 0.5683], ["O", 0.1593, 0.1984, 0.873], ["Dy", 0.5345, 0.5376, 0.9129], ["O", 0.4205, 0.1106, 0.8696], ["O", 0.2252, 0.5357, 0.9512], ["O", 0.2731, 0.4879, 0.6686], ["O", 0.9815, 0.1973, 0.773], ["O", 0.519, 0.7923, 0.5836], ["Dy", 0.2138, 0.3366, 0.9198], ["O", 0.658, 0.2068, 0.7627], ["O", 0.6661, 0.1266, 0.8645], ["Hf", 0.5305, 0.2548, 0.8732], ["O", 0.6889, 0.6855, 0.4982], ["O", 0.3762, 0.356, 0.4873], ["Dy", 0.6579, 0.8738, 0.6312], ["O", 0.1945, 0.8458, 0.7554], ["O", 0.2613, 0.0965, 0.9494], ["O", 0.0379, 0.7216, 0.947], ["O", 0.7763, 0.7436, 0.5913], ["O", 0.3672, 0.3797, 0.9812], ["O", 0.452, 0.6941, 0.9457], ["Hf", 0.4345, 0.1374, 0.6494], ["Dy", 0.2429, 0.7472, 0.922], ["Hf", 0.7004, 0.0992, 0.7102], ["O", 0.3797, 0.7888, 0.6875], ["O", 0.0313, 0.5034, 0.5127], ["O", 0.4702, 0.7064, 0.7686], ["O", 0.434, 0.6262, 0.8538], ["Dy", 0.9434, 0.1405, 0.6437], ["O", 0.0296, 0.4834, 0.6053], ["Dy", 0.8349, 0.668, 0.9188], ["O", 0.108, 0.3217, 0.6886], ["Hf", 0.5035, 0.8458, 0.7272], ["O", 0.2568, 0.4644, 0.5778], ["O", 0.8363, 0.4816, 0.6681], ["Hf", 0.1772, 0.3701, 0.6281], ["Hf", 0.9039, 0.8705, 0.5622], ["O", 0.0227, 0.2714, 0.945], ["O", 0.6937, 0.5595, 0.962], ["O", 0.3143, 0.9958, 0.6163], ["O", 0.5703, 0.9832, 0.6888], ["Dy", 0.6825, 0.3658, 0.6394], ["O", 0.6312, 0.8435, 0.8269], ["O", 0.8097, 0.2263, 0.5932], ["Hf", 0.8911, 0.6034, 0.6195], ["O", 0.3258, 0.257, 0.6191], ["O", 0.7141, 0.1986, 0.5043], ["O", 0.6815, 0.6145, 0.8743], ["Dy", 0.449, 0.5798, 0.6789], ["O", 0.8419, 0.3801, 0.98], ["Hf", 0.953, 0.8751, 0.6753], ["Dy", 0.3607, 0.1299, 0.777], ["O", 0.3598, 0.8828, 0.8739], ["O", 0.7616, 0.9747, 0.5725], ["O", 0.5416, 0.0372, 0.6039], ["O", 0.6432, 0.9129, 0.937], ["O", 0.6032, 0.4731, 0.6988], ["O", 0.4312, 0.9481, 0.7751], ["Dy", 0.3158, 0.7913, 0.8101], ["O", 0.9963, 0.9596, 0.6095]]}, "structure_after_r2scan": {"lattice_angstrom": [[11.229, 0.0, 0.0], [0.0, 11.229, 0.0], [0.0, 0.0, 30.259]], "sites_fractional": [["Ge", 0.9804, 0.9629, 0.4688], ["Ge", 0.2558, 0.2582, 0.4663], ["Ge", 0.9798, 0.4657, 0.4605], ["Ge", 0.2834, 0.7694, 0.4673], ["Ge", 0.4938, 0.9753, 0.4648], ["Ge", 0.7618, 0.2565, 0.4581], ["Ge", 0.4777, 0.4677, 0.4654], ["Ge", 0.7604, 0.7544, 0.4599], ["Ge", 0.3692, 0.1148, 0.4216], ["Ge", 0.3727, 0.6176, 0.4196], ["Ge", 0.8769, 0.1094, 0.4187], ["Ge", 0.8745, 0.6156, 0.4163], ["Si", 0.1303, 0.3709, 0.4165], ["Si", 0.1351, 0.874, 0.422], ["Si", 0.6236, 0.3742, 0.4168], ["Si", 0.6334, 0.8781, 0.416], ["Si", 0.2462, 0.9983, 0.3724], ["Si", 0.2481, 0.4993, 0.3714], ["Si", 0.7498, 0.9989, 0.37], ["Si", 0.7454, 0.4973, 0.3707], ["Ge", 0.0017, 0.2456, 0.3723], ["Ge", 0.0061, 0.7499, 0.3735], ["Ge", 0.4971, 0.2447, 0.3731], ["Ge", 0.5018, 0.7479, 0.3729], ["Ge", 0.1264, 0.1236, 0.3247], ["Ge", 0.3736, 0.3764, 0.3247], ["Ge", 0.1264, 0.6236, 0.3247], ["Ge", 0.3736, 0.8764, 0.3247], ["Ge", 0.6264, 0.1236, 0.3247], ["Ge", 0.8736, 0.3764, 0.3247], ["Ge", 0.6264, 0.6236, 0.3247], ["Ge", 0.8736, 0.8764, 0.3247], ["Ge", 0.0014, 0.9986, 0.2773], ["Ge", 0.2486, 0.2514, 0.2773], ["Ge", 0.0014, 0.4986, 0.2773], ["Ge", 0.2486, 0.7514, 0.2773], ["Ge", 0.5014, 0.9986, 0.2773], ["Ge", 0.7486, 0.2514, 0.2773], ["Ge", 0.5014, 0.4986, 0.2773], ["Ge", 0.7486, 0.7514, 0.2773], ["Ge", 0.3736, 0.1236, 0.2309], ["Ge", 0.3736, 0.6236, 0.2309], ["Ge", 0.8736, 0.1236, 0.2309], ["Ge", 0.8736, 0.6236, 0.2309], ["Si", 0.1264, 0.3764, 0.2309], ["Si", 0.1264, 0.8764, 0.2309], ["Si", 0.6264, 0.3764, 0.2309], ["Si", 0.6264, 0.8764, 0.2309], ["Si", 0.2486, 0.9986, 0.1856], ["Si", 0.2486, 0.4986, 0.1856], ["Si", 0.7486, 0.9986, 0.1856], ["Si", 0.7486, 0.4986, 0.1856], ["Ge", 0.0014, 0.2514, 0.1855], ["Ge", 0.0014, 0.7514, 0.1855], ["Ge", 0.5014, 0.2514, 0.1855], ["Ge", 0.5014, 0.7514, 0.1855], ["Ge", 0.1264, 0.1236, 0.1392], ["Ge", 0.3736, 0.3764, 0.1392], ["Ge", 0.1264, 0.6236, 0.1392], ["Ge", 0.3736, 0.8764, 0.1392], ["Ge", 0.6264, 0.1236, 0.1392], ["Ge", 0.8736, 0.3764, 0.1392], ["Ge", 0.6264, 0.6236, 0.1392], ["Ge", 0.8736, 0.8764, 0.1392], ["Ge", 0.9932, 0.0099, 0.09], ["Ge", 0.2478, 0.2513, 0.0903], ["Ge", 0.0021, 0.5027, 0.0918], ["Ge", 0.2384, 0.7595, 0.0904], ["Ge", 0.5064, 0.9985, 0.0897], ["Ge", 0.7493, 0.2484, 0.0911], ["Ge", 0.4955, 0.5058, 0.0932], ["Ge", 0.7434, 0.754, 0.0892], ["Ge", 0.3797, 0.1257, 0.0438], ["Ge", 0.3667, 0.6296, 0.0469], ["Ge", 0.8568, 0.1164, 0.0384], ["Ge", 0.8723, 0.623, 0.0445], ["Si", 0.1287, 0.3852, 0.0447], ["Si", 0.1234, 0.8985, 0.0418], ["Si", 0.6218, 0.3813, 0.0499], ["Si", 0.6294, 0.8838, 0.0374], ["Si", 0.2717, 0.0011, 0.9945], ["Si", 0.2748, 0.4863, 0.0001], ["Si", 0.7474, 0.9546, 0.9732], ["Si", 0.7533, 0.4806, 0.0034], ["Ge", 0.9764, 0.2799, 0.0019], ["Ge", 0.9865, 0.7703, 1.0], ["Ge", 0.4936, 0.2737, 0.999], ["Ge", 0.4664, 0.7715, 0.9978], ["O", 0.0025, 0.9948, 0.5258], ["O", 0.7487, 0.9949, 0.7619], ["Hf", 0.6542, 0.1278, 0.5637], ["Dy", 0.126, 0.6032, 0.5581], ["O", 0.0366, 0.5322, 0.7188], ["O", 0.7266, 0.6548, 0.7871], ["O", 0.5445, 0.2533, 0.5903], ["O", 0.1826, 0.2205, 0.5147], ["Hf", 0.5631, 0.3667, 0.7564], ["O", 0.8481, 0.7114, 0.6753], ["O", 0.2095, 0.0242, 0.8143], ["O", 0.9755, 0.434, 0.7997], ["Dy", 0.5438, 0.9535, 0.8819], ["O", 0.857, 0.85, 0.9708], ["Hf", 0.2434, 0.0365, 0.8829], ["O", 0.8744, 0.8465, 0.4891], ["O", 0.8819, 0.2688, 0.8579], ["O", 0.4503, 0.2744, 0.8082], ["O", 0.9384, 0.8479, 0.7428], ["O", 0.197, 0.2992, 0.7792], ["O", 0.5576, 0.4841, 0.8058], ["O", 0.8044, 0.2225, 0.6913], ["O", 0.2282, 0.7119, 0.5158], ["O", 0.2762, 0.9791, 0.5278], ["O", 0.0863, 0.7737, 0.6767], ["Hf", 0.5699, 0.67, 0.8226], ["O", 0.1578, 0.427, 0.8583], ["Dy", 0.1545, 0.0812, 0.5635], ["O", 0.396, 0.3811, 0.8886], ["O", 0.0423, 0.0201, 0.6943], ["O", 0.551, 0.2203, 0.6813], ["Dy", 0.9144, 0.3651, 0.7271], ["O", 0.9182, 0.548, 0.8774], ["O", 0.381, 0.4355, 0.7434], ["O", 0.5149, 0.5039, 0.5201], ["O", 0.1768, 0.6964, 0.8579], ["O", 0.9732, 0.6875, 0.7971], ["O", 0.8147, 0.0615, 0.9434], ["Dy", 0.7276, 0.5994, 0.7178], ["Dy", 0.7799, 0.2494, 0.9196], ["O", 0.7464, 0.4157, 0.7614], ["Dy", 0.9057, 0.3585, 0.5601], ["O", 0.5636, 0.2491, 0.9472], ["O", 0.9813, 0.7169, 0.5821], ["Dy", 0.2215, 0.9189, 0.6798], ["O", 0.343, 0.8773, 0.98], ["O", 0.8764, 0.3518, 0.482], ["O", 0.9222, 0.9954, 0.8293], ["Hf", 0.4136, 0.9295, 0.5626], ["O", 0.1957, 0.5787, 0.7779], ["Dy", 0.7757, 0.4712, 0.8322], ["O", 0.1303, 0.9164, 0.9076], ["O", 0.0428, 0.2388, 0.5974], ["Dy", 0.7852, 0.1383, 0.8111], ["O", 0.7883, 0.9863, 0.6675], ["Dy", 0.0433, 0.0049, 0.77], ["O", 0.5305, 0.025, 0.5196], ["O", 0.5119, 0.5004, 0.615], ["Hf", 0.1934, 0.4326, 0.7307], ["Dy", 0.6135, 0.6271, 0.5634], ["O", 0.7689, 0.4928, 0.5836], ["O", 0.3217, 0.0919, 0.7017], ["Hf", 0.0691, 0.6996, 0.7412], ["O", 0.6583, 0.3685, 0.8803], ["Dy", 0.3468, 0.4622, 0.82], ["Hf", 0.0523, 0.2852, 0.8251], ["Dy", 0.9442, 0.9509, 0.8999], ["O", 0.4217, 0.8406, 0.485], ["Dy", 0.8149, 0.8286, 0.8047], ["O", 0.594, 0.7252, 0.69], ["O", 0.8511, 0.8054, 0.8757], ["Hf", 0.0581, 0.5752, 0.8377], ["Dy", 0.4116, 0.383, 0.5671], ["O", 0.1496, 0.1932, 0.8734], ["Dy", 0.5256, 0.5302, 0.9148], ["O", 0.4119, 0.1079, 0.8782], ["O", 0.2269, 0.5333, 0.9526], ["O", 0.2567, 0.4789, 0.6703], ["O", 0.9647, 0.1942, 0.7758], ["O", 0.5024, 0.7853, 0.5852], ["Dy", 0.2055, 0.3359, 0.9203], ["O", 0.6397, 0.2018, 0.765], ["O", 0.6563, 0.1249, 0.868], ["Hf", 0.5156, 0.2524, 0.8719], ["O", 0.6866, 0.6905, 0.5029], ["O", 0.375, 0.3536, 0.4873], ["Dy", 0.6401, 0.8718, 0.6322], ["O", 0.1773, 0.8442, 0.755], ["O", 0.2516, 0.0875, 0.9524], ["O", 0.0351, 0.7126, 0.9492], ["O", 0.7612, 0.742, 0.5953], ["O", 0.3699, 0.3793, 0.9835], ["O", 0.4521, 0.6929, 0.9473], ["Hf", 0.4191, 0.134, 0.6476], ["Dy", 0.2387, 0.7423, 0.9217], ["Hf", 0.6824, 0.094, 0.7123], ["O", 0.3587, 0.7796, 0.6884], ["O", 0.017, 0.4987, 0.5153], ["O", 0.4505, 0.7102, 0.7733], ["O", 0.423, 0.6196, 0.8588], ["Dy", 0.9253, 0.1365, 0.6447], ["O", 0.0118, 0.4796, 0.6069], ["Dy", 0.8265, 0.6667, 0.9207], ["O", 0.0885, 0.3163, 0.689], ["Hf", 0.484, 0.8385, 0.7268], ["O", 0.2425, 0.4643, 0.5806], ["O", 0.8176, 0.4752, 0.67], ["Hf", 0.1579, 0.3655, 0.6284], ["Hf", 0.8885, 0.8671, 0.5634], ["O", 0.0271, 0.2727, 0.9474], ["O", 0.6896, 0.5505, 0.963], ["O", 0.3007, 0.9912, 0.6157], ["O", 0.5531, 0.9766, 0.6901], ["Dy", 0.6622, 0.3615, 0.6409], ["O", 0.6181, 0.8408, 0.8317], ["O", 0.7865, 0.2257, 0.5972], ["Hf", 0.8752, 0.6, 0.622], ["O", 0.3029, 0.2489, 0.6179], ["O", 0.7059, 0.2051, 0.5083], ["O", 0.6712, 0.6115, 0.8763], ["Dy", 0.431, 0.5722, 0.6779], ["O", 0.8367, 0.372, 0.9823], ["Hf", 0.9347, 0.8719, 0.6769], ["Dy", 0.3421, 0.128, 0.7746], ["O", 0.3513, 0.8801, 0.8769], ["O", 0.7465, 0.9728, 0.5738], ["O", 0.527, 0.0282, 0.6045], ["O", 0.6393, 0.9108, 0.9413], ["O", 0.5852, 0.469, 0.7003], ["O", 0.4177, 0.9488, 0.7739], ["Dy", 0.2999, 0.8066, 0.8105], ["O", 0.9771, 0.954, 0.6118]]}, "definitions": "The barrier for holes is the channel's valence edge less the insulator's, and that for electrons is the insulator's conduction edge less the channel's. By our own rule, the glass's valence edge passes over one filled level for every 20 anions, which in oxides usually puts it 0.2 to 0.7 eV under the highest, and with nitrogen can put it further. Its conduction edge passes over up to as many empty levels that are spread over fewer than ten atoms.", "run_times": ["r²SCAN and HSE06 on the channel's crystal in our DFT code (8 atoms): 227 s on 16 vCPUs (AMD EPYC).", "melt, quench and vibrations of the glass with PET-MAD, 6 runs (100 atoms): 856 to 1,541 s each on 4 vCPUs (AMD EPYC, Intel Xeon).", "r²SCAN relaxation of the glass in our DFT code, 6 runs (100 atoms): 119 to 404 s each on 16 vCPUs (AMD EPYC, Intel Xeon).", "levels of the glass in our DFT code, once with HSE06 and twice with dielectric-dependent PBE0, 6 runs (100 atoms): 365 to 754 s each on 16 vCPUs (AMD EPYC).", "melt and quench of the insulator on the channel with PET-MAD, 10 runs (220 atoms): 492 to 1,207 s each on 16 vCPUs (AMD EPYC, Intel Xeon).", "r²SCAN relaxation of the stack in our DFT code, 10 runs (220 atoms): 220 to 451 s each on 16 vCPUs (AMD EPYC)."]}